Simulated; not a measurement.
{"material": "Be on GaP(110)", "family": "semiconductors under one contact", "design": {"semiconductor": "GaP", "face": "(110)", "contact": "Be"}, "name": "Be on GaP(110)", "semiconductor": "GaP", "semiconductor_face": "(110)", "contact": "Be", "contact_structure": "hcp", "contact_space_group": "P6_3/mmc", "spin": "none, so any magnetic order is left out", "terminating_element": null, "segregated_element": null, "method": "Periodic cells of alternating semiconductor and contact, each with two interfaces and its own orientation of the contact, which takes the strain. The learned potential PET-MAD chose each cell's endings and arrangement. Our DFT code then relaxed all but the semiconductor's middle in r²SCAN (PAW, 480 eV). A barrier joins r²SCAN's Fermi level to the bulk's HSE06 band edges through the electrostatic potential in that middle, with spin–orbit coupling in the valence edge. It and the interface energy are means of the cell's two interfaces. The interface energy is against the bulk semiconductor and the strained contact, whose strain energy is the learned potential's, at the chemical potentials given, which are in the middle of any range that is left free, and against the pure element for any added atoms. That with no reservoir has each cell at the potentials that favour it least, of those that the two crystals allow. A relaxation has settled once its forces are under 0.12 eV/Å and the next step promises under 0.03 eV, or once they are under 0.35 eV/Å and two steps have gained under 0.03 eV.", "check_against_measurements": {"summary": "The calculated electron barriers were compared with 84 published values, for cleanly laid metals and a few silicides on 16 semiconductors, and their difference between two semiconductors under one contact was 0.42 eV off (root mean square), or 0.38 eV without two partly finished cases. Diamond, SiC, GaN and ZnO were then set aside, as their barriers had been 0.6 to 1.2 eV off in separate checks of changing the contact, and on the other eleven it was 0.30 eV off, against 0.58 eV for predicting none, with barriers that were 0.16 eV too low on average, and nearly 0.4 eV on ZnS, ZnTe and CdTe. The difference between two contacts on one III–V crystal was worse than predicting none, and so was that between two nitrides or other such compounds on Si or Ge. On Ge, counting a later comparison, six of the seven contacts that were calculated under 0.35 eV measure 0.49 to 0.60. The ordered alloys, InAs, GaSb, AlSb, AlP, BP, BAs, BeTe, CdSe, the polar faces of CdS, compound contacts on any of these but Si and Ge, hole barriers, interface energies and the effect of changing the face are unchecked.", "properties": {"electron barrier": {"bar": "missed, with an error in a change of 0.42 eV, against a bar of 0.40 and 1.50 for predicting no change, once two partly finished cases are counted", "least_change_taken_as_resolved": "0.45 eV"}}, "failed": {"a barrier's change between two contacts on one III–V crystal": "an error in a change of 0.22 eV, against a bar of 0.40 and 0.17 for predicting no change", "a barrier's change between two nitrides or other such compounds on Si or Ge": "an error in a change of 0.36 eV, against a bar of 0.40 and 0.26 for predicting no change"}}, "notes": ["every interface is clean and at 0 K; the search lets the outer 3 to 4 Å of each crystal mix, which for a reactive metal can take up most or all of the contact, as that may be only 11 Å thick", "the search is short and can miss the lowest arrangement, and the barriers have no image lowering or band bending", "the k-mesh is shifted to leave out the zone's centre, so states at a band's very edge aren't sampled; a negative barrier means that the Fermi level lies in the band, and its size is rough", "VASP supplied the band edges' small steps from the k-mesh to the true extrema, and the spin–orbit shift"], "electron_barrier_eV": 0.91, "hole_barrier_eV": 1.33, "hse06_band_gap_eV": 2.23, "interface_energy_J_per_m2": 1.81, "interface_energy_with_no_reservoir_J_per_m2": 1.81, "values_are": "means over the cells", "cells_without_a_result": 0, "barrier_standard_error_eV": 0.08, "barrier_standard_error_is": "from the 0.14 eV by which such a contact's cells usually scatter", "chemical_potentials_against_the_elements_eV": {"Ga": -0.53, "P": -0.53, "Be": 0.0}, "cells": [{"contact_face": "(0001)", "contact_strains_percent": [0.3, -1.7], "area_angstrom2": 105.0, "formula": "Be214Ga75P75", "electron_barrier_eV": 0.86, "hole_barrier_eV": 1.38, "interface_energy_J_per_m2": 1.83, "k_mesh": [4, 2, 1], "largest_force_eV_per_angstrom": 0.05, "relaxation_settled": true, "thickest_mixed_layer_angstrom": 0.0, "contact_atoms": 214, "contact_atoms_over_3.6_angstrom_from_the_semiconductors": 168, "structure_from_the_learned_potential": {"lattice_angstrom": [[3.854, 5.45, 0.0], [-11.561, 10.9, 0.0], [-2.932, 3.369, 45.202]], "species": ["Be", "Be", "Be", "Be", "Be", "Be", "Be", "Be", "Be", "Be", "Be", "Be", "Be", "Be", "Be", "Be", "Be", "Be", "Be", "Be", "Be", "Be", "Be", "Be", "Be", "Be", "Be", "Be", "Be", "Be", "Be", "Be", "Be", "Be", "Be", "Be", "Be", "Be", "Be", "Be", "Be", "Be", "Be", "Be", "Be", "Be", "Be", "Ga", "P", "P", "P", "P", "Ga", "P", "Ga", "Ga", "Ga", "Ga", "Ga", "Ga", "P", "P", "P", "Ga", "Ga", "P", "P", "P", "P", "P", "P", "P", "Ga", "Ga", "Ga", "Ga", "Ga", "Ga", "Ga", "Ga", "Ga", "Ga", "P", "P", "P", "P", "P", "Ga", "P", "Ga", "P", "Ga", "P", "Ga", "P", "Ga", "P", "Ga", "P", "Ga", "P", "Ga", "P", "Ga", "P", "Ga", "P", "Ga", "P", "Ga", "P", "Ga", "P", "Ga", "P", "Ga", "P", "Ga", "P", "Ga", "P", "Ga", "P", "Ga", "P", "Ga", "P", "Ga", "P", "Ga", "P", "Ga", "P", "Ga", "P", "Ga", "P", "Ga", "P", "Ga", "P", "Ga", "P", "Ga", "P", "Ga", "P", "Ga", "P", "Ga", "P", "Ga", "P", "Ga", "P", "Ga", "P", "P", "P", "P", "P", "P", "Ga", "Ga", "Ga", "Ga", "Ga", "Ga", "Ga", "Ga", "Ga", "Ga", "P", "P", "P", "P", "P", "P", "P", "Ga", "P", "Ga", "Ga", "P", "P", "Ga", "Ga", "Ga", "Ga", "P", "Ga", "P", "Ga", "P", "P", "P", "Ga", "Be", "Be", "Be", "Be", "Be", "Be", "Be", "Be", "Be", "Be", "Be", "Be", "Be", "Be", "Be", "Be", "Be", "Be", "Be", "Be", "Be", "Be", "Be", "Be", "Be", "Be", "Be", "Be", "Be", "Be", "Be", "Be", "Be", "Be", "Be", "Be", "Be", "Be", "Be", "Be", "Be", "Be", "Be", "Be", "Be", "Be", "Be", "Be", "Be", "Be", "Be", "Be", "Be", "Be", "Be", "Be", "Be", "Be", "Be", "Be", "Be", "Be", "Be", "Be", "Be", "Be", "Be", "Be", "Be", "Be", "Be", "Be", "Be", "Be", "Be", "Be", "Be", "Be", "Be", "Be", "Be", "Be", "Be", "Be", "Be", "Be", "Be", "Be", "Be", "Be", "Be", "Be", "Be", "Be", "Be", "Be", "Be", "Be", "Be", "Be", "Be", "Be", "Be", "Be", "Be", "Be", "Be", "Be", "Be", "Be", "Be", "Be", "Be", "Be", "Be", "Be", "Be", "Be", "Be", "Be", "Be", "Be", "Be", "Be", "Be", "Be", "Be", "Be", "Be", "Be", "Be", "Be", "Be", "Be", "Be", "Be", "Be", "Be", "Be", "Be", "Be", "Be", "Be", "Be", "Be", "Be", "Be", "Be", "Be", "Be", "Be", "Be", "Be", "Be", "Be", "Be", "Be", "Be", "Be", "Be", "Be", "Be", "Be", "Be", "Be", "Be", "Be"], "cartesian_positions_angstrom": [[-7.783, 15.604, -17.286], [-7.144, 9.726, -17.294], [-4.874, 9.49, -17.294], [-0.426, 9.007, -17.283], [-2.984, 5.366, -17.282], [-1.716, 7.201, -17.269], [-5.837, 11.541, -17.255], [-0.745, 5.128, -17.26], [-6.169, 7.688, -17.246], [-2.664, 9.243, -17.252], [-5.229, 5.619, -17.255], [-3.594, 11.31, -17.248], [0.529, 6.964, -17.233], [-3.938, 7.44, -17.244], [-8.102, 11.778, -17.226], [-2.029, 3.296, -17.228], [-6.81, 13.59, -17.217], [-10.363, 11.96, -17.2], [-1.047, 1.262, -17.194], [1.524, 4.923, -17.21], [-9.389, 9.963, -17.211], [-4.554, 13.362, -17.208], [-9.084, 13.792, -17.195], [0.213, 3.046, -17.152], [-4.178, 4.806, -15.561], [-6.996, 10.999, -15.538], [-6.06, 9.001, -15.514], [-4.783, 10.765, -15.531], [-1.97, 4.592, -15.488], [2.628, 4.233, -15.47], [0.606, 8.29, -15.475], [-0.692, 6.436, -15.477], [-6.73, 14.905, -15.466], [-2.563, 10.512, -15.469], [0.29, 4.39, -15.443], [-2.929, 6.651, -15.449], [-8.013, 13.111, -15.437], [-3.862, 8.781, -15.451], [1.464, 6.222, -15.417], [-5.098, 6.919, -15.414], [-8.258, 9.228, -15.417], [-9.182, 11.206, -15.394], [-7.293, 7.17, -15.384], [-5.745, 12.883, -15.368], [1.334, 2.418, -15.33], [-1.621, 8.498, -15.337], [-1.04, 2.621, -15.295], [-7.675, 16.073, -13.572], [-1.794, 7.039, -13.545], [-9.748, 12.229, -13.501], [2.232, 6.89, -13.496], [-5.846, 12.025, -13.426], [-3.832, 5.58, -13.465], [-5.95, 6.829, -13.418], [0.174, 5.565, -13.432], [-7.838, 10.717, -13.388], [-3.876, 10.675, -13.369], [-1.843, 2.84, -11.595], [-5.838, 13.492, -11.534], [-9.621, 13.631, -11.564], [0.082, 4.18, -11.574], [-3.772, 4.194, -11.587], [-7.688, 14.913, -11.548], [-5.847, 8.186, -11.496], [-1.839, 8.291, -11.512], [-7.812, 9.449, -11.477], [-3.862, 9.445, -11.45], [1.977, 6.877, -9.684], [-9.654, 12.257, -9.65], [-1.866, 6.847, -9.653], [-5.789, 6.787, -9.615], [-5.807, 12.188, -9.594], [-7.707, 16.334, -9.652], [0.065, 5.507, -9.617], [-3.809, 5.503, -9.615], [-7.755, 10.873, -9.586], [-3.861, 10.879, -9.565], [-5.802, 13.605, -7.692], [-9.634, 13.627, -7.711], [-1.893, 2.752, -7.717], [-5.788, 8.164, -7.682], [-1.895, 8.193, -7.697], [-7.712, 14.987, -7.716], [0.027, 4.117, -7.717], [-3.824, 4.109, -7.718], [-7.727, 9.506, -7.684], [-3.849, 9.508, -7.675], [-7.717, 10.896, -5.77], [-5.789, 12.25, -5.774], [-3.84, 5.457, -5.772], [-1.911, 6.816, -5.787], [-3.856, 10.899, -5.765], [-5.78, 6.799, -5.773], [-11.56, 10.9, -5.779], [-9.636, 12.263, -5.79], [0.018, 5.461, -5.771], [1.94, 6.826, -5.797], [-5.781, 13.625, -3.854], [-7.708, 9.538, -3.854], [-1.927, 8.175, -3.854], [-3.854, 4.088, -3.854], [-5.781, 8.175, -3.854], [-3.854, 9.538, -3.854], [1.927, 2.725, -3.854], [-7.708, 14.988, -3.854], [-1.927, 2.725, -3.854], [0.0, 4.088, -3.854], [-7.708, 10.9, -1.927], [-5.781, 12.262, -1.927], [-3.854, 5.45, -1.927], [-1.927, 6.812, -1.927], [-3.854, 10.9, -1.927], [-5.781, 6.812, -1.927], [0.0, 0.0, -1.927], [-9.634, 12.262, -1.927], [0.0, 5.45, -1.927], [1.927, 6.812, -1.927], [-5.781, 13.625, 0.0], [-7.708, 9.538, 0.0], [-1.927, 8.175, 0.0], [-3.854, 4.088, 0.0], [-5.781, 8.175, 0.0], [-3.854, 9.538, 0.0], [1.927, 2.725, 0.0], [-7.708, 14.988, 0.0], [-1.927, 2.725, 0.0], [0.0, 4.088, 0.0], [-7.708, 10.9, 1.927], [-5.781, 12.262, 1.927], [-3.854, 5.45, 1.927], [-1.927, 6.812, 1.927], [-3.854, 10.9, 1.927], [-5.781, 6.812, 1.927], [-11.561, 10.9, 1.927], [-9.634, 12.262, 1.927], [0.0, 5.45, 1.927], [1.927, 6.812, 1.927], [-5.781, 13.625, 3.854], [-7.708, 9.538, 3.854], [-1.927, 8.175, 3.854], [-3.854, 4.088, 3.854], [-5.781, 8.175, 3.854], [-3.854, 9.538, 3.854], [1.927, 2.725, 3.854], [-7.708, 14.988, 3.854], [-1.927, 2.725, 3.854], [0.0, 4.088, 3.854], [-7.701, 10.903, 5.775], [-5.773, 12.262, 5.785], [-3.86, 5.447, 5.782], [-1.936, 6.81, 5.788], [-3.844, 10.907, 5.774], [-5.775, 6.822, 5.796], [-11.571, 10.895, 5.768], [-9.641, 12.246, 5.771], [-0.017, 5.442, 5.773], [1.911, 6.796, 5.772], [-7.717, 14.95, 7.674], [-0.033, 4.048, 7.684], [-7.693, 9.547, 7.716], [-3.842, 9.556, 7.716], [-3.872, 4.08, 7.715], [-5.764, 13.632, 7.699], [-9.655, 13.605, 7.684], [-1.962, 2.698, 7.692], [-1.94, 8.169, 7.712], [-5.762, 8.191, 7.72], [-7.736, 16.317, 9.567], [-0.066, 5.412, 9.588], [-7.686, 10.937, 9.616], [-3.812, 10.942, 9.619], [-3.873, 5.424, 9.654], [1.88, 6.728, 9.592], [-9.664, 12.224, 9.614], [-1.966, 6.797, 9.65], [-5.743, 12.282, 9.651], [-5.754, 6.861, 9.684], [-7.745, 14.883, 11.453], [-0.131, 3.986, 11.477], [-9.727, 13.622, 11.496], [-3.856, 4.003, 11.549], [-5.725, 13.724, 11.511], [-2.009, 2.578, 11.534], [-3.802, 9.612, 11.574], [-7.655, 9.623, 11.585], [-1.937, 8.17, 11.562], [-5.726, 8.269, 11.598], [-7.765, 16.112, 13.374], [-0.16, 5.249, 13.393], [1.825, 6.563, 13.427], [-3.716, 10.992, 13.436], [-9.834, 12.262, 13.419], [-7.721, 11.006, 13.466], [-5.508, 6.868, 13.499], [-2.062, 6.773, 13.504], [-5.685, 12.467, 13.545], [-3.846, 5.16, 13.575], [-4.933, 8.051, 15.296], [-5.515, 13.931, 15.337], [-2.564, 7.85, 15.334], [-1.516, 5.726, 15.393], [1.922, 7.412, 15.371], [0.371, 1.697, 15.391], [-0.591, 3.755, 15.42], [-6.286, 6.2, 15.415], [-0.355, 7.637, 15.43], [-8.992, 12.347, 15.416], [-6.822, 12.08, 15.449], [-3.604, 9.82, 15.448], [-7.756, 14.213, 15.45], [-10.312, 10.492, 15.473], [-2.918, 3.984, 15.468], [1.606, 3.529, 15.51], [-7.142, 8.273, 15.474], [-1.263, 9.669, 15.472], [-4.586, 11.863, 15.478], [-5.864, 10.023, 15.487], [2.887, 5.293, 15.536], [0.671, 5.522, 15.547], [-8.071, 10.238, 15.564], [-3.682, 8.472, 17.152], [-0.744, 2.436, 17.21], [-1.419, 8.318, 17.196], [-1.724, 4.487, 17.215], [0.853, 8.113, 17.217], [-2.371, 10.349, 17.21], [-4.942, 6.686, 17.194], [-2.699, 6.484, 17.201], [-0.438, 6.303, 17.23], [-3.366, 12.392, 17.233], [-5.924, 8.723, 17.226], [-7.834, 12.868, 17.244], [-9.123, 11.048, 17.256], [-6.559, 14.671, 17.254], [-11.342, 11.288, 17.253], [1.829, 6.066, 17.26], [-10.066, 13.115, 17.249], [-4.641, 10.557, 17.258], [-5.611, 12.63, 17.27], [-8.174, 8.985, 17.282], [-6.879, 10.794, 17.282], [-8.77, 14.916, 17.296], [0.521, 4.25, 17.297], [-3.971, 4.679, 17.291], [-6.785, 12.095, 19.041], [-5.502, 13.917, 19.042], [-7.739, 14.153, 19.055], [-8.07, 10.282, 19.07], [-10.312, 10.52, 19.045], [2.867, 5.312, 19.049], [0.619, 5.547, 19.045], [-9.029, 12.337, 19.032], [0.291, 1.682, 19.023], [1.902, 7.36, 19.034], [-0.348, 7.59, 19.014], [1.576, 3.495, 19.048], [-0.673, 3.726, 19.048], [-2.912, 3.946, 19.05], [-1.316, 9.608, 19.037], [-3.566, 9.816, 19.038], [-1.63, 5.766, 19.015], [-3.882, 5.98, 18.994], [-6.139, 6.189, 19.012], [-4.54, 11.859, 19.027], [-2.598, 7.79, 19.014], [-4.853, 8.004, 19.01], [-7.106, 8.232, 19.034], [-5.821, 10.04, 19.038], [-7.83, 12.854, 20.815], [-6.544, 14.673, 20.824], [-8.792, 14.908, 20.83], [-9.114, 11.04, 20.824], [-11.36, 11.275, 20.822], [1.806, 6.053, 20.825], [-0.446, 6.275, 20.814], [-10.076, 13.091, 20.82], [-0.762, 2.421, 20.815], [0.84, 8.092, 20.815], [-1.412, 8.309, 20.81], [0.523, 4.237, 20.834], [-1.728, 4.461, 20.819], [-3.981, 4.677, 20.828], [-2.378, 10.345, 20.814], [-4.624, 10.57, 20.82], [-2.697, 6.491, 20.808], [-4.946, 6.709, 20.804], [-3.339, 12.383, 20.805], [-5.585, 12.618, 20.821], [-3.662, 8.526, 20.802], [-5.906, 8.75, 20.811], [-8.154, 8.984, 20.827], [-6.868, 10.8, 20.828], [-6.778, 12.1, 22.599], [-5.494, 13.917, 22.604], [-7.74, 14.152, 22.605], [-8.063, 10.284, 22.608], [-10.308, 10.52, 22.606], [2.861, 5.303, 22.608], [0.613, 5.53, 22.612], [-9.024, 12.336, 22.599], [0.291, 1.669, 22.601], [1.898, 7.347, 22.601], [-0.352, 7.568, 22.598], [1.576, 3.486, 22.607], [-0.672, 3.713, 22.61], [-2.92, 3.935, 22.611], [-1.317, 9.602, 22.606], [-3.566, 9.823, 22.6], [-1.636, 5.751, 22.604], [-3.885, 5.969, 22.601], [-6.135, 6.189, 22.596], [-4.531, 11.867, 22.597], [-2.601, 7.785, 22.598], [-4.85, 8.005, 22.596], [-7.1, 8.233, 22.595], [-5.816, 10.05, 22.601], [-7.828, 12.857, 24.374], [-6.543, 14.674, 24.385], [-8.79, 14.905, 24.385], [-9.113, 11.04, 24.385], [-11.358, 11.272, 24.392], [1.806, 6.047, 24.391], [-0.448, 6.265, 24.394], [-10.074, 13.088, 24.374], [-0.764, 2.416, 24.389], [0.837, 8.083, 24.38], [-1.414, 8.3, 24.388], [0.52, 4.23, 24.396], [-1.732, 4.447, 24.398], [-3.982, 4.664, 24.399], [-2.377, 10.335, 24.393], [-4.622, 10.566, 24.38], [-2.698, 6.481, 24.398], [-4.944, 6.702, 24.385], [-3.338, 12.382, 24.372], [-5.582, 12.62, 24.38], [-3.662, 8.521, 24.377], [-5.905, 8.748, 24.373], [-8.152, 8.986, 24.381], [-6.868, 10.801, 24.388], [-6.775, 12.097, 26.15], [-5.496, 13.915, 26.162], [-7.731, 14.158, 26.159], [-8.066, 10.282, 26.174], [-10.307, 10.528, 26.184], [2.866, 5.308, 26.173], [0.616, 5.54, 26.193], [-9.022, 12.341, 26.157], [0.29, 1.674, 26.159], [1.905, 7.346, 26.158], [-0.352, 7.559, 26.168], [1.583, 3.495, 26.164], [-0.666, 3.716, 26.192], [-2.918, 3.929, 26.212], [-1.322, 9.588, 26.19], [-3.576, 9.806, 26.175], [-1.634, 5.741, 26.191], [-3.888, 5.954, 26.192], [-6.142, 6.179, 26.166], [-4.538, 11.862, 26.161], [-2.603, 7.766, 26.164], [-4.857, 7.988, 26.163], [-7.107, 8.228, 26.134], [-5.821, 10.04, 26.162]]}, "structure_relaxed_in_r2scan": {"lattice_angstrom": [[3.854, 5.45, 0.0], [-11.561, 10.9, 0.0], [-2.928, 3.367, 45.224]], "species": ["Be", "Be", "Be", "Be", "Be", "Be", "Be", "Be", "Be", "Be", "Be", "Be", "Be", "Be", "Be", "Be", "Be", "Be", "Be", "Be", "Be", "Be", "Be", "Be", "Be", "Be", "Be", "Be", "Be", "Be", "Be", "Be", "Be", "Be", "Be", "Be", "Be", "Be", "Be", "Be", "Be", "Be", "Be", "Be", "Be", "Be", "Be", "Ga", "P", "P", "P", "P", "Ga", "P", "Ga", "Ga", "Ga", "Ga", "Ga", "Ga", "P", "P", "P", "Ga", "Ga", "P", "P", "P", "P", "P", "P", "P", "Ga", "Ga", "Ga", "Ga", "Ga", "Ga", "Ga", "Ga", "Ga", "Ga", "P", "P", "P", "P", "P", "Ga", "P", "Ga", "P", "Ga", "P", "Ga", "P", "Ga", "P", "Ga", "P", "Ga", "P", "Ga", "P", "Ga", "P", "Ga", "P", "Ga", "P", "Ga", "P", "Ga", "P", "Ga", "P", "Ga", "P", "Ga", "P", "Ga", "P", "Ga", "P", "Ga", "P", "Ga", "P", "Ga", "P", "Ga", "P", "Ga", "P", "Ga", "P", "Ga", "P", "Ga", "P", "Ga", "P", "Ga", "P", "Ga", "P", "Ga", "P", "Ga", "P", "Ga", "P", "Ga", "P", "Ga", "P", "Ga", "P", "P", "P", "P", "P", "P", "Ga", "Ga", "Ga", "Ga", "Ga", "Ga", "Ga", "Ga", "Ga", "Ga", "P", "P", "P", "P", "P", "P", "P", "Ga", "P", "Ga", "Ga", "P", "P", "Ga", "Ga", "Ga", "Ga", "P", "Ga", "P", "Ga", "P", "P", "P", "Ga", "Be", "Be", "Be", "Be", "Be", "Be", "Be", "Be", "Be", "Be", "Be", "Be", "Be", "Be", "Be", "Be", "Be", "Be", "Be", "Be", "Be", "Be", "Be", "Be", "Be", "Be", "Be", "Be", "Be", "Be", "Be", "Be", "Be", "Be", "Be", "Be", "Be", "Be", "Be", "Be", "Be", "Be", "Be", "Be", "Be", "Be", "Be", "Be", "Be", "Be", "Be", "Be", "Be", "Be", "Be", "Be", "Be", "Be", "Be", "Be", "Be", "Be", "Be", "Be", "Be", "Be", "Be", "Be", "Be", "Be", "Be", "Be", "Be", "Be", "Be", "Be", "Be", "Be", "Be", "Be", "Be", "Be", "Be", "Be", "Be", "Be", "Be", "Be", "Be", "Be", "Be", "Be", "Be", "Be", "Be", "Be", "Be", "Be", "Be", "Be", "Be", "Be", "Be", "Be", "Be", "Be", "Be", "Be", "Be", "Be", "Be", "Be", "Be", "Be", "Be", "Be", "Be", "Be", "Be", "Be", "Be", "Be", "Be", "Be", "Be", "Be", "Be", "Be", "Be", "Be", "Be", "Be", "Be", "Be", "Be", "Be", "Be", "Be", "Be", "Be", "Be", "Be", "Be", "Be", "Be", "Be", "Be", "Be", "Be", "Be", "Be", "Be", "Be", "Be", "Be", "Be", "Be", "Be", "Be", "Be", "Be", "Be", "Be", "Be", "Be", "Be", "Be"], "cartesian_positions_angstrom": [[-7.785, 15.611, -17.266], [-7.144, 9.748, -17.285], [-4.875, 9.509, -17.29], [-0.432, 9.018, -17.267], [-2.98, 5.372, -17.278], [-1.72, 7.212, -17.248], [-5.832, 11.563, -17.255], [-0.738, 5.125, -17.264], [-6.168, 7.696, -17.225], [-2.672, 9.255, -17.251], [-5.231, 5.639, -17.257], [-3.597, 11.323, -17.252], [0.526, 6.98, -17.229], [-3.934, 7.453, -17.247], [-8.097, 11.796, -17.215], [-2.023, 3.288, -17.216], [-6.817, 13.614, -17.21], [-10.358, 11.972, -17.182], [-1.044, 1.258, -17.163], [1.53, 4.936, -17.212], [-9.404, 9.987, -17.22], [-4.551, 13.384, -17.207], [-9.084, 13.8, -17.179], [0.219, 3.039, -17.149], [-4.185, 4.825, -15.554], [-6.987, 11.023, -15.524], [-6.062, 9.012, -15.524], [-4.793, 10.792, -15.523], [-1.97, 4.585, -15.498], [2.593, 4.231, -15.466], [0.578, 8.312, -15.478], [-0.704, 6.435, -15.496], [-6.717, 14.908, -15.464], [-2.56, 10.521, -15.492], [0.283, 4.389, -15.441], [-2.939, 6.668, -15.466], [-7.991, 13.13, -15.432], [-3.872, 8.805, -15.435], [1.448, 6.239, -15.443], [-5.103, 6.93, -15.4], [-8.269, 9.248, -15.417], [-9.188, 11.233, -15.439], [-7.302, 7.188, -15.395], [-5.75, 12.914, -15.374], [1.348, 2.43, -15.324], [-1.635, 8.515, -15.335], [-1.063, 2.629, -15.288], [-7.666, 16.068, -13.565], [-1.791, 7.014, -13.516], [-9.75, 12.209, -13.472], [2.237, 6.866, -13.478], [-5.858, 11.955, -13.45], [-3.829, 5.6, -13.47], [-5.95, 6.796, -13.365], [0.176, 5.562, -13.461], [-7.885, 10.692, -13.413], [-3.851, 10.659, -13.381], [-1.835, 2.824, -11.608], [-5.835, 13.468, -11.569], [-9.63, 13.621, -11.57], [0.081, 4.173, -11.569], [-3.767, 4.179, -11.582], [-7.687, 14.892, -11.538], [-5.848, 8.187, -11.5], [-1.832, 8.281, -11.53], [-7.819, 9.433, -11.476], [-3.863, 9.427, -11.441], [1.983, 6.866, -9.683], [-9.656, 12.253, -9.645], [-1.864, 6.848, -9.65], [-5.788, 6.786, -9.614], [-5.808, 12.178, -9.612], [-7.705, 16.321, -9.662], [0.064, 5.501, -9.638], [-3.806, 5.5, -9.64], [-7.765, 10.863, -9.611], [-3.858, 10.872, -9.59], [-5.803, 13.593, -7.714], [-9.638, 13.618, -7.719], [-1.894, 2.744, -7.732], [-5.787, 8.156, -7.696], [-1.894, 8.19, -7.711], [-7.712, 14.98, -7.716], [0.028, 4.116, -7.719], [-3.822, 4.111, -7.723], [-7.727, 9.504, -7.692], [-3.849, 9.511, -7.679], [-7.719, 10.888, -5.782], [-5.79, 12.25, -5.776], [-3.839, 5.452, -5.784], [-1.91, 6.82, -5.784], [-3.857, 10.894, -5.775], [-5.778, 6.802, -5.77], [-11.562, 10.893, -5.789], [-9.638, 12.262, -5.784], [0.016, 5.456, -5.782], [1.941, 6.828, -5.794], [-5.781, 13.625, -3.854], [-7.708, 9.538, -3.854], [-1.927, 8.175, -3.854], [-3.854, 4.088, -3.854], [-5.781, 8.175, -3.854], [-3.854, 9.538, -3.854], [1.927, 2.725, -3.854], [-7.708, 14.988, -3.854], [-1.927, 2.725, -3.854], [0.0, 4.088, -3.854], [-7.708, 10.9, -1.927], [-5.781, 12.262, -1.927], [-3.854, 5.45, -1.927], [-1.927, 6.812, -1.927], [-3.854, 10.9, -1.927], [-5.781, 6.812, -1.927], [0.0, 0.0, -1.927], [-9.634, 12.262, -1.927], [0.0, 5.45, -1.927], [1.927, 6.812, -1.927], [-5.781, 13.625, 0.0], [-7.708, 9.538, 0.0], [-1.927, 8.175, 0.0], [-3.854, 4.088, 0.0], [-5.781, 8.175, 0.0], [-3.854, 9.538, 0.0], [1.927, 2.725, 0.0], [-7.708, 14.988, 0.0], [-1.927, 2.725, 0.0], [0.0, 4.088, 0.0], [-7.708, 10.9, 1.927], [-5.781, 12.262, 1.927], [-3.854, 5.45, 1.927], [-1.927, 6.812, 1.927], [-3.854, 10.9, 1.927], [-5.781, 6.812, 1.927], [-11.561, 10.9, 1.927], [-9.634, 12.262, 1.927], [0.0, 5.45, 1.927], [1.927, 6.812, 1.927], [-5.781, 13.625, 3.854], [-7.708, 9.538, 3.854], [-1.927, 8.175, 3.854], [-3.854, 4.088, 3.854], [-5.781, 8.175, 3.854], [-3.854, 9.538, 3.854], [1.927, 2.725, 3.854], [-7.708, 14.988, 3.854], [-1.927, 2.725, 3.854], [0.0, 4.088, 3.854], [-7.7, 10.899, 5.785], [-5.771, 12.266, 5.782], [-3.862, 5.44, 5.789], [-1.938, 6.809, 5.782], [-3.845, 10.903, 5.783], [-5.775, 6.824, 5.793], [-11.572, 10.891, 5.776], [-9.64, 12.248, 5.768], [-0.019, 5.435, 5.782], [1.91, 6.796, 5.773], [-7.717, 14.952, 7.676], [-0.034, 4.046, 7.689], [-7.691, 9.552, 7.721], [-3.841, 9.559, 7.717], [-3.872, 4.073, 7.713], [-5.763, 13.631, 7.711], [-9.655, 13.599, 7.696], [-1.963, 2.686, 7.711], [-1.945, 8.162, 7.718], [-5.762, 8.186, 7.732], [-7.733, 16.309, 9.588], [-0.079, 5.403, 9.607], [-7.682, 10.938, 9.639], [-3.81, 10.94, 9.637], [-3.872, 5.412, 9.66], [1.878, 6.716, 9.605], [-9.665, 12.224, 9.611], [-1.969, 6.794, 9.642], [-5.74, 12.284, 9.649], [-5.747, 6.856, 9.681], [-7.746, 14.859, 11.436], [-0.142, 3.969, 11.469], [-9.733, 13.623, 11.496], [-3.857, 3.978, 11.531], [-5.715, 13.714, 11.53], [-2.008, 2.551, 11.562], [-3.801, 9.607, 11.565], [-7.653, 9.614, 11.579], [-1.948, 8.16, 11.567], [-5.719, 8.26, 11.609], [-7.743, 16.088, 13.375], [-0.211, 5.226, 13.406], [1.816, 6.485, 13.437], [-3.707, 10.991, 13.456], [-9.849, 12.231, 13.36], [-7.729, 11.033, 13.466], [-5.502, 6.839, 13.467], [-2.073, 6.745, 13.467], [-5.683, 12.438, 13.515], [-3.841, 5.149, 13.56], [-4.954, 8.053, 15.279], [-5.524, 13.938, 15.333], [-2.545, 7.852, 15.318], [-1.521, 5.752, 15.43], [1.918, 7.435, 15.362], [0.371, 1.709, 15.386], [-0.6, 3.77, 15.404], [-6.29, 6.21, 15.435], [-0.324, 7.648, 15.42], [-8.992, 12.352, 15.396], [-6.83, 12.089, 15.46], [-3.604, 9.812, 15.434], [-7.762, 14.23, 15.425], [-10.303, 10.493, 15.487], [-2.903, 3.977, 15.455], [1.61, 3.532, 15.519], [-7.164, 8.287, 15.471], [-1.299, 9.652, 15.452], [-4.593, 11.857, 15.489], [-5.861, 10.005, 15.491], [2.876, 5.313, 15.515], [0.681, 5.542, 15.52], [-8.075, 10.247, 15.546], [-3.673, 8.46, 17.138], [-0.735, 2.454, 17.19], [-1.413, 8.32, 17.166], [-1.735, 4.502, 17.209], [0.851, 8.134, 17.196], [-2.359, 10.357, 17.203], [-4.934, 6.681, 17.161], [-2.688, 6.492, 17.172], [-0.429, 6.316, 17.209], [-3.363, 12.399, 17.219], [-5.912, 8.708, 17.208], [-7.825, 12.874, 17.237], [-9.122, 11.061, 17.249], [-6.56, 14.677, 17.246], [-11.344, 11.293, 17.246], [1.837, 6.082, 17.245], [-10.06, 13.115, 17.214], [-4.628, 10.546, 17.252], [-5.61, 12.631, 17.242], [-8.175, 8.989, 17.257], [-6.87, 10.792, 17.27], [-8.768, 14.93, 17.282], [0.524, 4.266, 17.278], [-3.967, 4.681, 17.254], [-6.789, 12.103, 19.024], [-5.502, 13.924, 19.022], [-7.744, 14.167, 19.039], [-8.07, 10.289, 19.051], [-10.314, 10.529, 19.041], [2.867, 5.316, 19.035], [0.613, 5.554, 19.032], [-9.028, 12.345, 19.017], [0.284, 1.689, 19.003], [1.899, 7.376, 18.998], [-0.353, 7.598, 18.983], [1.569, 3.51, 19.038], [-0.675, 3.742, 19.035], [-2.923, 3.954, 19.041], [-1.312, 9.617, 19.019], [-3.561, 9.821, 19.021], [-1.628, 5.773, 19.008], [-3.883, 5.984, 18.971], [-6.139, 6.198, 19.0], [-4.538, 11.859, 19.017], [-2.598, 7.795, 18.984], [-4.855, 8.012, 18.988], [-7.101, 8.238, 19.012], [-5.817, 10.043, 19.029], [-7.826, 12.86, 20.809], [-6.544, 14.678, 20.821], [-8.791, 14.915, 20.83], [-9.114, 11.044, 20.822], [-11.358, 11.279, 20.821], [1.808, 6.06, 20.813], [-0.447, 6.28, 20.808], [-10.077, 13.099, 20.802], [-0.76, 2.43, 20.802], [0.84, 8.101, 20.794], [-1.407, 8.314, 20.794], [0.518, 4.242, 20.835], [-1.73, 4.468, 20.813], [-3.976, 4.68, 20.829], [-2.369, 10.35, 20.812], [-4.616, 10.57, 20.82], [-2.691, 6.499, 20.807], [-4.939, 6.712, 20.803], [-3.33, 12.388, 20.797], [-5.581, 12.622, 20.816], [-3.654, 8.53, 20.788], [-5.899, 8.753, 20.801], [-8.147, 8.99, 20.817], [-6.863, 10.803, 20.825], [-6.779, 12.109, 22.602], [-5.496, 13.925, 22.601], [-7.742, 14.162, 22.608], [-8.065, 10.291, 22.619], [-10.314, 10.528, 22.617], [2.857, 5.31, 22.613], [0.607, 5.538, 22.619], [-9.029, 12.345, 22.602], [0.287, 1.679, 22.593], [1.891, 7.355, 22.592], [-0.354, 7.577, 22.589], [1.569, 3.494, 22.611], [-0.678, 3.723, 22.616], [-2.925, 3.94, 22.625], [-1.316, 9.61, 22.613], [-3.566, 9.828, 22.616], [-1.64, 5.758, 22.607], [-3.887, 5.975, 22.602], [-6.134, 6.196, 22.604], [-4.531, 11.872, 22.603], [-2.604, 7.793, 22.594], [-4.851, 8.014, 22.598], [-7.098, 8.241, 22.59], [-5.814, 10.056, 22.607], [-7.824, 12.864, 24.383], [-6.54, 14.678, 24.397], [-8.789, 14.911, 24.406], [-9.111, 11.048, 24.405], [-11.357, 11.281, 24.409], [1.804, 6.057, 24.407], [-0.444, 6.271, 24.415], [-10.078, 13.097, 24.382], [-0.765, 2.426, 24.396], [0.839, 8.091, 24.382], [-1.409, 8.307, 24.399], [0.516, 4.237, 24.419], [-1.729, 4.456, 24.409], [-3.976, 4.668, 24.423], [-2.368, 10.341, 24.412], [-4.618, 10.572, 24.402], [-2.691, 6.488, 24.418], [-4.937, 6.707, 24.406], [-3.33, 12.389, 24.389], [-5.582, 12.626, 24.397], [-3.652, 8.523, 24.384], [-5.9, 8.753, 24.386], [-8.149, 8.992, 24.394], [-6.863, 10.808, 24.403], [-6.781, 12.114, 26.174], [-5.496, 13.925, 26.176], [-7.73, 14.165, 26.18], [-8.064, 10.292, 26.202], [-10.313, 10.537, 26.209], [2.864, 5.325, 26.209], [0.61, 5.55, 26.226], [-9.028, 12.358, 26.178], [0.29, 1.692, 26.175], [1.895, 7.356, 26.176], [-0.35, 7.571, 26.189], [1.577, 3.504, 26.187], [-0.664, 3.727, 26.207], [-2.921, 3.936, 26.248], [-1.322, 9.601, 26.216], [-3.574, 9.809, 26.201], [-1.635, 5.748, 26.222], [-3.893, 5.962, 26.222], [-6.139, 6.187, 26.196], [-4.54, 11.87, 26.192], [-2.601, 7.772, 26.194], [-4.855, 7.994, 26.183], [-7.105, 8.237, 26.16], [-5.825, 10.051, 26.188]]}}, {"contact_face": "(10-10)", "contact_strains_percent": [3.9, 0.3], "area_angstrom2": 84.0, "formula": "Be139Ga52P52", "electron_barrier_eV": 1.02, "hole_barrier_eV": 1.21, "interface_energy_J_per_m2": 1.89, "k_mesh": [4, 4, 1], "largest_force_eV_per_angstrom": 0.08, "relaxation_settled": true, "thickest_mixed_layer_angstrom": 0.0, "contact_atoms": 139, "contact_atoms_over_3.6_angstrom_from_the_semiconductors": 98, "structure_from_the_learned_potential": {"lattice_angstrom": [[-7.707, 0.0, 0.0], [-3.854, -10.9, 0.0], [-1.238, -2.067, 38.918]], "species": ["Be", "Be", "Be", "Be", "Be", "Be", "Be", "Be", "Be", "Be", "Be", "Be", "Be", "Be", "Be", "Be", "Be", "Be", "Be", "Be", "Be", "Be", "Be", "Be", "Be", "Be", "Be", "Be", "Be", "Be", "Be", "Be", "Be", "Be", "Be", "Be", "Be", "Be", "Be", "P", "Ga", "P", "Ga", "Ga", "Ga", "P", "P", "Ga", "P", "P", "Ga", "P", "P", "Ga", "Ga", "Ga", "Ga", "Ga", "Ga", "P", "P", "P", "P", "Ga", "P", "Ga", "P", "Ga", "P", "Ga", "P", "Ga", "P", "Ga", "P", "Ga", "P", "Ga", "P", "Ga", "P", "Ga", "P", "Ga", "P", "Ga", "P", "Ga", "P", "Ga", "P", "Ga", "P", "Ga", "P", "Ga", "P", "Ga", "P", "Ga", "P", "Ga", "P", "Ga", "P", "Ga", "P", "Ga", "P", "Ga", "P", "Ga", "P", "Ga", "P", "Ga", "P", "Ga", "P", "P", "P", "P", "P", "Ga", "Ga", "Ga", "Ga", "Ga", "Ga", "Ga", "P", "P", "Ga", "P", "P", "P", "P", "Ga", "Ga", "Ga", "Ga", "P", "P", "Be", "Be", "Be", "Be", "Be", "Be", "Be", "Be", "Be", "Be", "Be", "Be", "Be", "Be", "Be", "Be", "Be", "Be", "Be", "Be", "Be", "Be", "Be", "Be", "Be", "Be", "Be", "Be", "Be", "Be", "Be", "Be", "Be", "Be", "Be", "Be", "Be", "Be", "Be", "Be", "Be", "Be", "Be", "Be", "Be", "Be", "Be", "Be", "Be", "Be", "Be", "Be", "Be", "Be", "Be", "Be", "Be", "Be", "Be", "Be", "Be", "Be", "Be", "Be", "Be", "Be", "Be", "Be", "Be", "Be", "Be", "Be", "Be", "Be", "Be", "Be", "Be", "Be", "Be", "Be", "Be", "Be", "Be", "Be", "Be", "Be", "Be", "Be", "Be", "Be", "Be", "Be", "Be", "Be", "Be", "Be", "Be", "Be", "Be", "Be"], "cartesian_positions_angstrom": [[-1.458, -1.137, -15.886], [-6.047, -9.868, -15.872], [-5.679, -0.046, -15.869], [-10.304, -8.774, -15.847], [-7.611, -5.51, -15.835], [-4.137, -4.431, -15.835], [-8.415, -3.334, -15.84], [-3.367, -6.596, -15.821], [-4.939, -2.228, -15.826], [-6.84, -7.689, -15.796], [-2.824, -2.767, -15.262], [-6.282, -3.921, -15.238], [-7.05, -1.677, -15.226], [-3.948, -10.412, -15.204], [-8.946, -7.144, -15.181], [-8.185, -9.28, -15.173], [-4.713, -8.183, -15.163], [-3.57, -0.551, -15.184], [-5.492, -6.053, -15.151], [-2.015, -5.007, -15.149], [-6.374, -8.914, -13.973], [-1.784, -0.081, -13.95], [-2.859, -7.732, -13.947], [-5.309, -1.098, -13.936], [-1.094, -2.235, -13.926], [-4.592, -3.326, -13.864], [-9.862, -9.87, -13.838], [-8.054, -4.437, -13.823], [-3.86, -5.5, -13.778], [-6.695, -2.754, -13.415], [-2.459, -3.829, -13.398], [-4.279, -9.332, -13.301], [-3.138, -1.714, -13.338], [-6.012, -4.881, -13.221], [-7.401, -0.586, -13.262], [-8.295, -8.105, -13.17], [-9.423, -6.051, -13.104], [-5.236, -7.102, -13.076], [-7.75, -10.489, -13.042], [-7.451, -6.149, -12.157], [-6.103, -9.042, -11.81], [-3.506, -6.579, -11.81], [-10.183, -8.766, -11.769], [-1.883, -2.633, -11.466], [-5.611, -2.778, -11.4], [-3.888, -1.176, -11.395], [-7.599, -1.454, -11.37], [-7.643, -5.413, -9.836], [-1.87, -4.068, -9.623], [-5.682, -4.147, -9.555], [-3.748, -5.437, -9.675], [-9.701, -9.54, -9.611], [-5.793, -9.577, -9.592], [-7.696, -0.064, -9.504], [-3.891, 0.055, -9.434], [-1.912, -2.748, -7.663], [-5.768, -2.756, -7.64], [-9.637, -8.132, -7.72], [-5.786, -8.106, -7.729], [-7.715, -6.774, -7.846], [-3.839, -6.797, -7.75], [-3.854, -1.396, -7.622], [-7.7, -1.406, -7.611], [-7.712, -5.476, -5.815], [-9.62, -9.517, -5.802], [-3.852, -5.461, -5.78], [-5.776, -9.511, -5.814], [-3.844, 0.019, -5.745], [-5.784, -4.125, -5.752], [0.01, 0.024, -5.749], [-1.927, -4.116, -5.766], [-5.781, -2.725, -3.854], [-7.708, -6.812, -3.854], [-1.927, -2.725, -3.854], [-3.854, -6.812, -3.854], [-5.781, -8.175, -3.854], [-3.854, -1.362, -3.854], [-9.634, -8.175, -3.854], [-7.708, -1.362, -3.854], [-3.854, 0.0, -1.927], [-5.781, -4.088, -1.927], [0.0, 0.0, -1.927], [-1.927, -4.088, -1.927], [-3.854, -5.45, -1.927], [-5.781, -9.538, -1.927], [-7.708, -5.45, -1.927], [-9.634, -9.538, -1.927], [-5.781, -8.175, 0.0], [-3.854, -1.362, 0.0], [-9.634, -8.175, 0.0], [-7.708, -1.362, 0.0], [-1.927, -2.725, 0.0], [-3.854, -6.812, 0.0], [-5.781, -2.725, 0.0], [-7.708, -6.812, 0.0], [-3.854, -5.45, 1.927], [-5.781, -9.538, 1.927], [-7.708, -5.45, 1.927], [-9.634, -9.538, 1.927], [-7.708, 0.0, 1.927], [-1.927, -4.088, 1.927], [-3.854, 0.0, 1.927], [-5.781, -4.088, 1.927], [-1.927, -2.725, 3.854], [-3.854, -6.812, 3.854], [-5.781, -2.725, 3.854], [-7.708, -6.812, 3.854], [-9.634, -8.175, 3.854], [-7.708, -1.362, 3.854], [-5.781, -8.175, 3.854], [-3.854, -1.362, 3.854], [-7.708, 0.01, 5.762], [-1.935, -4.122, 5.76], [-3.846, 0.022, 5.745], [-5.791, -4.11, 5.767], [-7.715, -5.471, 5.796], [-9.629, -9.528, 5.798], [-3.864, -5.47, 5.793], [-5.779, -9.518, 5.805], [-3.846, -1.38, 7.625], [-7.732, -1.378, 7.661], [-3.856, -6.845, 7.746], [-7.717, -6.803, 7.787], [-5.768, -2.719, 7.655], [-1.932, -2.744, 7.648], [-9.64, -8.167, 7.732], [-5.805, -8.164, 7.748], [-3.844, -0.008, 9.497], [-0.094, -0.01, 9.569], [-7.638, -5.315, 9.631], [-5.644, -4.123, 9.548], [-9.693, -9.633, 9.595], [-3.775, -5.523, 9.688], [-1.921, -4.104, 9.585], [-5.867, -9.481, 9.709], [-7.624, -1.471, 11.354], [-3.822, -1.307, 11.45], [-5.644, -2.784, 11.438], [-1.828, -2.759, 11.477], [-6.692, -8.486, 11.746], [-9.935, -8.831, 11.752], [-3.471, -6.769, 11.788], [-7.417, -6.12, 11.914], [-9.276, -6.467, 13.057], [-3.795, 0.017, 13.201], [-5.882, -5.254, 13.2], [-4.888, -7.616, 13.232], [-7.326, -1.0, 13.365], [-3.055, -2.09, 13.374], [-4.186, -9.783, 13.373], [-2.354, -4.186, 13.372], [-8.384, -8.747, 13.385], [-6.57, -3.167, 13.509], [-3.692, -5.854, 13.806], [-7.948, -4.786, 13.871], [-4.469, -3.724, 13.918], [-9.781, -10.337, 13.931], [-6.266, -9.238, 13.907], [-7.055, -7.061, 13.93], [-0.993, -2.644, 13.975], [-5.218, -1.545, 14.011], [-10.527, -8.21, 13.994], [-1.706, -0.46, 14.046], [-9.624, -5.386, 15.16], [-5.372, -6.478, 15.179], [-8.841, -7.563, 15.197], [-8.073, -9.794, 15.241], [-3.456, -1.024, 15.278], [-4.588, -8.646, 15.252], [-6.164, -4.33, 15.264], [-7.686, 0.066, 15.284], [-6.957, -2.096, 15.297], [-2.713, -3.189, 15.308], [-3.257, -7.012, 15.836], [-7.504, -5.946, 15.84], [-4.836, -2.675, 15.89], [-6.734, -8.115, 15.865], [-4.029, -4.853, 15.872], [-10.178, -9.209, 15.895], [-8.3, -3.758, 15.899], [-5.947, -10.285, 15.928], [-1.356, -1.551, 15.942], [-5.569, -0.501, 15.959], [-7.312, -1.028, 17.245], [-3.844, 0.071, 17.229], [-4.222, -9.746, 17.241], [-6.551, -3.217, 17.239], [-3.077, -2.122, 17.231], [-9.241, -6.479, 17.169], [-5.768, -5.397, 17.179], [-2.31, -4.317, 17.221], [-8.456, -8.655, 17.21], [-4.989, -7.571, 17.179], [-8.667, -2.673, 17.849], [-5.196, -1.576, 17.864], [-1.724, -0.478, 17.875], [-7.892, -4.859, 17.83], [-4.425, -3.769, 17.841], [-10.585, -8.108, 17.838], [-7.12, -7.024, 17.83], [-3.65, -5.942, 17.828], [-9.81, -10.291, 17.859], [-6.346, -9.195, 17.85], [-6.926, -2.124, 19.178], [-3.459, -1.028, 19.186], [-7.694, 0.063, 19.187], [-6.16, -4.313, 19.166], [-2.692, -3.215, 19.174], [-8.85, -7.572, 19.152], [-5.384, -6.486, 19.144], [-9.626, -5.402, 19.158], [-8.082, -9.745, 19.175], [-4.611, -8.655, 19.161], [-8.274, -3.769, 19.792], [-4.81, -2.674, 19.793], [-1.337, -1.578, 19.802], [-7.503, -5.946, 19.794], [-4.04, -4.853, 19.79], [-10.199, -9.2, 19.809], [-6.735, -8.113, 19.811], [-3.266, -7.03, 19.802], [-5.575, -0.485, 19.813], [-5.961, -10.287, 19.812], [-6.545, -3.214, 21.117], [-3.073, -2.118, 21.11], [-7.308, -1.029, 21.126], [-5.771, -5.401, 21.122], [-2.312, -4.306, 21.119], [-8.466, -8.658, 21.145], [-4.998, -7.577, 21.119], [-9.238, -6.494, 21.125], [-3.843, 0.07, 21.133], [-4.226, -9.744, 21.126], [-7.894, -4.86, 21.745], [-4.426, -3.758, 21.749], [-8.66, -2.666, 21.744], [-7.111, -7.04, 21.771], [-3.657, -5.955, 21.737], [-9.807, -10.29, 21.766], [-6.341, -9.21, 21.79], [-10.59, -8.11, 21.781], [-5.198, -1.563, 21.759], [-1.712, -0.48, 21.745]]}, "structure_relaxed_in_r2scan": {"lattice_angstrom": [[-7.707, 0.0, 0.0], [-3.854, -10.9, 0.0], [-1.238, -2.083, 38.892]], "species": ["Be", "Be", "Be", "Be", "Be", "Be", "Be", "Be", "Be", "Be", "Be", "Be", "Be", "Be", "Be", "Be", "Be", "Be", "Be", "Be", "Be", "Be", "Be", "Be", "Be", "Be", "Be", "Be", "Be", "Be", "Be", "Be", "Be", "Be", "Be", "Be", "Be", "Be", "Be", "P", "Ga", "P", "Ga", "Ga", "Ga", "P", "P", "Ga", "P", "P", "Ga", "P", "P", "Ga", "Ga", "Ga", "Ga", "Ga", "Ga", "P", "P", "P", "P", "Ga", "P", "Ga", "P", "Ga", "P", "Ga", "P", "Ga", "P", "Ga", "P", "Ga", "P", "Ga", "P", "Ga", "P", "Ga", "P", "Ga", "P", "Ga", "P", "Ga", "P", "Ga", "P", "Ga", "P", "Ga", "P", "Ga", "P", "Ga", "P", "Ga", "P", "Ga", "P", "Ga", "P", "Ga", "P", "Ga", "P", "Ga", "P", "Ga", "P", "Ga", "P", "Ga", "P", "Ga", "P", "P", "P", "P", "P", "Ga", "Ga", "Ga", "Ga", "Ga", "Ga", "Ga", "P", "P", "Ga", "P", "P", "P", "P", "Ga", "Ga", "Ga", "Ga", "P", "P", "Be", "Be", "Be", "Be", "Be", "Be", "Be", "Be", "Be", "Be", "Be", "Be", "Be", "Be", "Be", "Be", "Be", "Be", "Be", "Be", "Be", "Be", "Be", "Be", "Be", "Be", "Be", "Be", "Be", "Be", "Be", "Be", "Be", "Be", "Be", "Be", "Be", "Be", "Be", "Be", "Be", "Be", "Be", "Be", "Be", "Be", "Be", "Be", "Be", "Be", "Be", "Be", "Be", "Be", "Be", "Be", "Be", "Be", "Be", "Be", "Be", "Be", "Be", "Be", "Be", "Be", "Be", "Be", "Be", "Be", "Be", "Be", "Be", "Be", "Be", "Be", "Be", "Be", "Be", "Be", "Be", "Be", "Be", "Be", "Be", "Be", "Be", "Be", "Be", "Be", "Be", "Be", "Be", "Be", "Be", "Be", "Be", "Be", "Be", "Be"], "cartesian_positions_angstrom": [[-1.463, -1.122, -15.892], [-6.051, -9.863, -15.868], [-5.692, -0.039, -15.884], [-10.316, -8.751, -15.841], [-7.604, -5.508, -15.808], [-4.119, -4.426, -15.837], [-8.404, -3.326, -15.818], [-3.361, -6.596, -15.819], [-4.943, -2.207, -15.826], [-6.84, -7.671, -15.783], [-2.827, -2.742, -15.282], [-6.264, -3.919, -15.245], [-7.052, -1.655, -15.24], [-3.955, -10.41, -15.213], [-8.953, -7.136, -15.178], [-8.196, -9.268, -15.199], [-4.721, -8.164, -15.167], [-3.581, -0.528, -15.196], [-5.486, -6.033, -15.168], [-1.999, -5.015, -15.146], [-6.373, -8.915, -13.987], [-1.786, -0.087, -13.97], [-2.872, -7.713, -13.947], [-5.327, -1.088, -13.993], [-1.091, -2.203, -13.926], [-4.593, -3.296, -13.871], [-9.853, -9.872, -13.847], [-8.056, -4.416, -13.803], [-3.858, -5.474, -13.792], [-6.691, -2.749, -13.453], [-2.468, -3.8, -13.441], [-4.265, -9.337, -13.321], [-3.14, -1.689, -13.364], [-6.005, -4.877, -13.244], [-7.396, -0.562, -13.245], [-8.295, -8.129, -13.176], [-9.439, -6.015, -13.106], [-5.262, -7.088, -13.109], [-7.771, -10.497, -13.031], [-7.469, -6.109, -12.172], [-6.064, -9.108, -11.846], [-3.502, -6.603, -11.847], [-10.175, -8.803, -11.786], [-1.9, -2.637, -11.473], [-5.604, -2.762, -11.413], [-3.863, -1.199, -11.359], [-7.598, -1.471, -11.35], [-7.656, -5.404, -9.849], [-1.892, -4.08, -9.623], [-5.691, -4.153, -9.567], [-3.76, -5.463, -9.695], [-9.698, -9.554, -9.61], [-5.783, -9.577, -9.596], [-7.698, -0.068, -9.5], [-3.878, 0.053, -9.428], [-1.924, -2.755, -7.676], [-5.768, -2.769, -7.658], [-9.635, -8.143, -7.735], [-5.787, -8.111, -7.742], [-7.715, -6.776, -7.846], [-3.839, -6.802, -7.748], [-3.858, -1.401, -7.617], [-7.703, -1.421, -7.612], [-7.712, -5.48, -5.83], [-9.622, -9.518, -5.798], [-3.852, -5.462, -5.792], [-5.775, -9.512, -5.811], [-3.846, 0.017, -5.753], [-5.784, -4.125, -5.75], [0.008, 0.017, -5.762], [-1.927, -4.116, -5.763], [-5.781, -2.725, -3.854], [-7.708, -6.812, -3.854], [-1.927, -2.725, -3.854], [-3.854, -6.812, -3.854], [-5.781, -8.175, -3.854], [-3.854, -1.362, -3.854], [-9.634, -8.175, -3.854], [-7.708, -1.362, -3.854], [-3.854, 0.0, -1.927], [-5.781, -4.088, -1.927], [0.0, 0.0, -1.927], [-1.927, -4.088, -1.927], [-3.854, -5.45, -1.927], [-5.781, -9.538, -1.927], [-7.708, -5.45, -1.927], [-9.634, -9.538, -1.927], [-5.781, -8.175, 0.0], [-3.854, -1.362, 0.0], [-9.634, -8.175, 0.0], [-7.708, -1.362, 0.0], [-1.927, -2.725, 0.0], [-3.854, -6.812, 0.0], [-5.781, -2.725, 0.0], [-7.708, -6.812, 0.0], [-3.854, -5.45, 1.927], [-5.781, -9.538, 1.927], [-7.708, -5.45, 1.927], [-9.634, -9.538, 1.927], [-7.708, 0.0, 1.927], [-1.927, -4.088, 1.927], [-3.854, 0.0, 1.927], [-5.781, -4.088, 1.927], [-1.927, -2.725, 3.854], [-3.854, -6.812, 3.854], [-5.781, -2.725, 3.854], [-7.708, -6.812, 3.854], [-9.634, -8.175, 3.854], [-7.708, -1.362, 3.854], [-5.781, -8.175, 3.854], [-3.854, -1.362, 3.854], [-7.711, 0.009, 5.77], [-1.935, -4.119, 5.753], [-3.846, 0.023, 5.75], [-5.791, -4.097, 5.774], [-7.712, -5.464, 5.802], [-9.63, -9.526, 5.788], [-3.867, -5.464, 5.801], [-5.779, -9.514, 5.807], [-3.841, -1.38, 7.623], [-7.74, -1.38, 7.662], [-3.862, -6.832, 7.744], [-7.718, -6.782, 7.785], [-5.769, -2.718, 7.685], [-1.939, -2.752, 7.652], [-9.64, -8.154, 7.722], [-5.81, -8.152, 7.759], [-3.827, 0.007, 9.487], [-0.105, 0.01, 9.565], [-7.653, -5.284, 9.638], [-5.651, -4.108, 9.59], [-9.688, -9.65, 9.537], [-3.785, -5.541, 9.719], [-1.945, -4.101, 9.581], [-5.874, -9.432, 9.738], [-7.653, -1.447, 11.33], [-3.791, -1.268, 11.432], [-5.644, -2.683, 11.455], [-1.866, -2.752, 11.485], [-6.77, -8.417, 11.767], [-9.725, -8.776, 11.672], [-3.446, -6.857, 11.806], [-7.411, -6.034, 11.941], [-9.274, -6.416, 13.087], [-3.799, -0.037, 13.258], [-5.858, -5.272, 13.261], [-4.888, -7.644, 13.269], [-7.317, -0.994, 13.364], [-3.05, -2.09, 13.435], [-4.188, -9.809, 13.419], [-2.351, -4.152, 13.393], [-8.379, -8.792, 13.414], [-6.561, -3.162, 13.547], [-3.694, -5.842, 13.786], [-7.938, -4.769, 13.89], [-4.462, -3.728, 13.928], [-9.777, -10.355, 13.961], [-6.263, -9.271, 13.915], [-7.04, -7.092, 13.932], [-0.977, -2.616, 14.019], [-5.222, -1.545, 14.069], [-10.526, -8.204, 13.985], [-1.716, -0.484, 14.085], [-9.627, -5.393, 15.162], [-5.368, -6.487, 15.189], [-8.848, -7.564, 15.21], [-8.067, -9.799, 15.269], [-3.459, -1.022, 15.302], [-4.594, -8.654, 15.27], [-6.16, -4.327, 15.281], [-7.678, 0.044, 15.303], [-6.952, -2.091, 15.336], [-2.695, -3.198, 15.338], [-3.253, -7.024, 15.83], [-7.504, -5.95, 15.825], [-4.832, -2.672, 15.888], [-6.738, -8.113, 15.878], [-4.031, -4.849, 15.898], [-10.187, -9.215, 15.896], [-8.289, -3.757, 15.901], [-5.948, -10.3, 15.934], [-1.359, -1.557, 15.962], [-5.571, -0.505, 15.979], [-7.318, -1.025, 17.269], [-3.845, 0.063, 17.248], [-4.227, -9.745, 17.246], [-6.541, -3.231, 17.253], [-3.076, -2.13, 17.251], [-9.247, -6.476, 17.175], [-5.766, -5.403, 17.188], [-2.304, -4.319, 17.23], [-8.461, -8.657, 17.21], [-4.995, -7.565, 17.187], [-8.667, -2.675, 17.836], [-5.197, -1.578, 17.864], [-1.723, -0.485, 17.872], [-7.891, -4.861, 17.83], [-4.419, -3.782, 17.832], [-10.59, -8.105, 17.831], [-7.12, -7.027, 17.83], [-3.652, -5.939, 17.823], [-9.814, -10.291, 17.854], [-6.35, -9.197, 17.83], [-6.926, -2.132, 19.183], [-3.462, -1.032, 19.196], [-7.703, 0.07, 19.19], [-6.16, -4.318, 19.159], [-2.688, -3.224, 19.176], [-8.854, -7.578, 19.15], [-5.383, -6.49, 19.142], [-9.628, -5.403, 19.148], [-8.085, -9.74, 19.172], [-4.613, -8.655, 19.164], [-8.277, -3.778, 19.774], [-4.816, -2.67, 19.766], [-1.337, -1.576, 19.784], [-7.505, -5.948, 19.784], [-4.042, -4.857, 19.787], [-10.2, -9.201, 19.795], [-6.736, -8.113, 19.795], [-3.266, -7.032, 19.795], [-5.577, -0.482, 19.795], [-5.964, -10.29, 19.797], [-6.546, -3.217, 21.095], [-3.07, -2.124, 21.094], [-7.314, -1.027, 21.131], [-5.766, -5.409, 21.12], [-2.313, -4.314, 21.118], [-8.464, -8.663, 21.123], [-4.997, -7.581, 21.104], [-9.243, -6.494, 21.122], [-3.842, 0.069, 21.126], [-4.225, -9.746, 21.104], [-7.891, -4.869, 21.722], [-4.431, -3.763, 21.706], [-8.663, -2.668, 21.708], [-7.118, -7.039, 21.746], [-3.658, -5.958, 21.712], [-9.808, -10.285, 21.744], [-6.344, -9.21, 21.754], [-10.591, -8.11, 21.76], [-5.196, -1.564, 21.726], [-1.719, -0.48, 21.718]]}}, {"contact_face": "(0001)", "contact_strains_percent": [-1.7, -3.7], "area_angstrom2": 84.0, "formula": "Be160Ga60P60", "electron_barrier_eV": 0.84, "hole_barrier_eV": 1.39, "interface_energy_J_per_m2": 1.72, "k_mesh": [4, 4, 1], "largest_force_eV_per_angstrom": 0.052, "relaxation_settled": true, "thickest_mixed_layer_angstrom": 0.0, "contact_atoms": 160, "contact_atoms_over_3.6_angstrom_from_the_semiconductors": 120, "structure_from_the_learned_potential": {"lattice_angstrom": [[7.707, 0.0, 0.0], [0.0, 10.9, 0.0], [1.18, -4.421, 43.496]], "species": ["Be", "Be", "Be", "Be", "Be", "Be", "Be", "Be", "Be", "Be", "Be", "Be", "Be", "Be", "Be", "Be", "Be", "Be", "Be", "Be", "Be", "Be", "Be", "Be", "Be", "Be", "Be", "Be", "Be", "Be", "Be", "Be", "Be", "Be", "Be", "Be", "Be", "Be", "Be", "Be", "P", "P", "P", "P", "Ga", "Ga", "Ga", "Ga", "Ga", "Ga", "Ga", "Ga", "P", "P", "P", "P", "P", "P", "P", "P", "Ga", "Ga", "Ga", "Ga", "Ga", "Ga", "Ga", "Ga", "P", "P", "P", "P", "Ga", "P", "Ga", "P", "Ga", "P", "Ga", "P", "Ga", "P", "Ga", "P", "Ga", "P", "Ga", "P", "Ga", "P", "Ga", "P", "Ga", "P", "Ga", "P", "Ga", "P", "Ga", "P", "Ga", "P", "Ga", "P", "Ga", "P", "Ga", "P", "Ga", "P", "Ga", "P", "Ga", "P", "Ga", "P", "Ga", "P", "Ga", "P", "Ga", "P", "Ga", "P", "Ga", "P", "Ga", "P", "P", "P", "P", "P", "Ga", "Ga", "Ga", "Ga", "Ga", "Ga", "Ga", "Ga", "P", "P", "P", "P", "P", "P", "P", "P", "Ga", "Ga", "Ga", "Ga", "Ga", "Ga", "Ga", "Ga", "P", "P", "P", "P", "Be", "Be", "Be", "Be", "Be", "Be", "Be", "Be", "Be", "Be", "Be", "Be", "Be", "Be", "Be", "Be", "Be", "Be", "Be", "Be", "Be", "Be", "Be", "Be", "Be", "Be", "Be", "Be", "Be", "Be", "Be", "Be", "Be", "Be", "Be", "Be", "Be", "Be", "Be", "Be", "Be", "Be", "Be", "Be", "Be", "Be", "Be", "Be", "Be", "Be", "Be", "Be", "Be", "Be", "Be", "Be", "Be", "Be", "Be", "Be", "Be", "Be", "Be", "Be", "Be", "Be", "Be", "Be", "Be", "Be", "Be", "Be", "Be", "Be", "Be", "Be", "Be", "Be", "Be", "Be", "Be", "Be", "Be", "Be", "Be", "Be", "Be", "Be", "Be", "Be", "Be", "Be", "Be", "Be", "Be", "Be", "Be", "Be", "Be", "Be", "Be", "Be", "Be", "Be", "Be", "Be", "Be", "Be", "Be", "Be", "Be", "Be", "Be", "Be", "Be", "Be", "Be", "Be", "Be", "Be"], "cartesian_positions_angstrom": [[7.453, 9.79, -17.33], [3.599, 9.79, -17.33], [7.429, 5.424, -17.312], [3.575, 5.424, -17.312], [1.65, 4.341, -17.311], [5.504, 4.341, -17.311], [7.443, 3.267, -17.284], [3.589, 3.267, -17.284], [1.658, 10.888, -17.275], [5.512, 10.888, -17.275], [5.514, 6.53, -17.266], [1.665, 2.178, -17.263], [5.519, 2.178, -17.263], [1.66, 6.53, -17.266], [3.588, 1.085, -17.258], [7.441, 1.085, -17.258], [1.68, 8.702, -17.257], [5.534, 8.702, -17.257], [3.594, 7.619, -17.246], [7.448, 7.619, -17.246], [6.782, 10.842, -15.56], [2.929, 10.842, -15.56], [0.99, 5.394, -15.558], [4.844, 5.394, -15.558], [0.967, 9.794, -15.519], [4.821, 9.794, -15.519], [2.928, 4.331, -15.516], [6.781, 4.331, -15.516], [1.003, 1.082, -15.44], [4.857, 1.082, -15.44], [2.933, 6.541, -15.442], [6.787, 6.541, -15.442], [2.944, 8.744, -15.445], [6.798, 8.744, -15.445], [0.982, 3.277, -15.44], [4.836, 3.277, -15.44], [6.758, 2.172, -15.385], [2.904, 2.172, -15.384], [1.032, 7.639, -15.372], [4.886, 7.639, -15.372], [5.701, 6.806, -13.473], [1.847, 6.806, -13.473], [2.03, 1.372, -13.472], [5.884, 1.372, -13.472], [0.07, 10.806, -13.434], [3.924, 10.806, -13.434], [7.653, 5.352, -13.44], [3.799, 5.352, -13.44], [1.989, 8.183, -11.54], [5.843, 8.183, -11.54], [5.746, 2.742, -11.542], [1.893, 2.742, -11.542], [0.067, 9.515, -11.526], [3.921, 9.515, -11.526], [3.815, 4.072, -11.527], [7.668, 4.071, -11.527], [5.782, 1.361, -9.641], [1.928, 1.361, -9.641], [1.948, 6.81, -9.636], [5.801, 6.81, -9.636], [7.714, 10.91, -9.607], [3.86, 10.911, -9.608], [3.87, 5.462, -9.605], [0.017, 5.462, -9.606], [1.938, 2.728, -7.699], [5.791, 2.728, -7.699], [1.932, 8.181, -7.696], [5.785, 8.181, -7.696], [3.865, 4.086, -7.704], [7.71, 9.537, -7.703], [0.012, 4.086, -7.706], [3.856, 9.538, -7.704], [0.005, 0.002, -5.771], [5.784, 6.81, -5.781], [0.004, 5.45, -5.772], [5.786, 1.361, -5.782], [3.859, 0.002, -5.771], [1.929, 6.81, -5.781], [3.858, 5.451, -5.771], [1.932, 1.361, -5.782], [1.927, 2.725, -3.854], [0.0, 9.538, -3.854], [1.927, 8.175, -3.854], [0.0, 4.088, -3.854], [5.781, 2.725, -3.854], [3.854, 9.538, -3.854], [5.781, 8.175, -3.854], [3.854, 4.088, -3.854], [3.854, 5.45, -1.927], [1.927, 1.362, -1.927], [3.854, 0.0, -1.927], [1.927, 6.812, -1.927], [0.0, 5.45, -1.927], [5.781, 1.362, -1.927], [0.0, 0.0, -1.927], [5.781, 6.812, -1.927], [5.781, 8.175, 0.0], [3.854, 4.088, 0.0], [5.781, 2.725, 0.0], [3.854, 9.538, 0.0], [1.927, 8.175, 0.0], [0.0, 4.088, 0.0], [1.927, 2.725, 0.0], [0.0, 9.538, 0.0], [0.0, 0.0, 1.927], [5.781, 6.812, 1.927], [0.0, 5.45, 1.927], [5.781, 1.362, 1.927], [3.854, 0.0, 1.927], [1.927, 6.812, 1.927], [3.854, 5.45, 1.927], [1.927, 1.362, 1.927], [1.927, 2.725, 3.854], [0.0, 9.538, 3.854], [1.927, 8.175, 3.854], [0.0, 4.088, 3.854], [5.781, 2.725, 3.854], [3.854, 9.538, 3.854], [5.781, 8.175, 3.854], [3.854, 4.088, 3.854], [3.85, 5.447, 5.774], [1.924, 1.355, 5.779], [3.851, -0.005, 5.775], [1.922, 6.806, 5.78], [-0.004, 5.447, 5.774], [5.778, 1.355, 5.779], [-0.003, -0.005, 5.775], [5.776, 6.806, 5.78], [3.842, 9.524, 7.702], [7.695, 9.524, 7.702], [3.851, 4.076, 7.702], [-0.002, 4.075, 7.701], [5.777, 2.719, 7.698], [1.924, 2.718, 7.698], [5.77, 8.166, 7.701], [1.917, 8.166, 7.701], [3.839, 10.897, 9.605], [7.693, 10.897, 9.605], [-0.007, 5.44, 9.611], [3.847, 5.44, 9.611], [5.76, 1.345, 9.634], [1.907, 1.345, 9.634], [5.78, 6.79, 9.639], [1.925, 6.79, 9.639], [0.045, 9.499, 11.521], [3.899, 9.499, 11.521], [3.783, 4.043, 11.529], [7.637, 4.043, 11.529], [1.969, 8.17, 11.539], [5.823, 8.17, 11.539], [1.86, 2.712, 11.544], [5.714, 2.712, 11.544], [7.642, 5.336, 13.436], [3.788, 5.336, 13.436], [0.044, 10.769, 13.44], [3.898, 10.769, 13.44], [1.829, 6.806, 13.474], [5.683, 6.807, 13.474], [1.999, 1.321, 13.472], [5.853, 1.321, 13.472], [2.814, 2.14, 15.371], [6.668, 2.14, 15.371], [0.941, 7.57, 15.397], [4.795, 7.57, 15.397], [6.718, 8.676, 15.433], [2.864, 8.676, 15.433], [0.9, 3.241, 15.445], [4.753, 3.242, 15.445], [0.913, 1.036, 15.44], [4.766, 1.036, 15.44], [6.7, 6.476, 15.442], [2.846, 6.476, 15.442], [0.918, 9.732, 15.515], [4.771, 9.732, 15.515], [6.734, 4.294, 15.52], [2.88, 4.294, 15.52], [2.858, 10.792, 15.559], [6.711, 10.792, 15.559], [4.77, 5.338, 15.565], [0.917, 5.338, 15.565], [4.104, 2.114, 17.247], [0.25, 2.114, 17.247], [6.02, 3.199, 17.258], [2.166, 3.199, 17.258], [0.259, 6.48, 17.264], [4.113, 6.48, 17.264], [6.038, 7.574, 17.268], [2.186, 1.026, 17.267], [2.184, 7.574, 17.268], [6.039, 1.026, 17.267], [6.042, 5.385, 17.278], [2.188, 5.385, 17.278], [0.257, 8.663, 17.286], [4.111, 8.663, 17.286], [6.048, 9.737, 17.312], [2.194, 9.737, 17.312], [4.124, 10.82, 17.314], [0.27, 10.82, 17.314], [4.102, 4.286, 17.334], [0.248, 4.286, 17.334], [2.851, 8.651, 19.079], [6.704, 8.651, 19.079], [4.774, 9.74, 19.094], [2.848, 10.832, 19.081], [0.92, 9.74, 19.094], [6.702, 10.832, 19.081], [4.777, 1.022, 19.063], [2.848, 2.113, 19.057], [0.923, 1.021, 19.063], [6.702, 2.113, 19.057], [4.772, 3.199, 19.078], [2.84, 4.288, 19.087], [0.918, 3.199, 19.078], [6.694, 4.288, 19.087], [4.768, 5.379, 19.078], [2.845, 6.471, 19.059], [0.914, 5.379, 19.078], [6.698, 6.471, 19.059], [4.778, 7.563, 19.065], [0.924, 7.563, 19.065], [2.186, 9.738, 20.862], [6.04, 9.738, 20.862], [4.112, 10.83, 20.86], [2.182, 1.02, 20.853], [0.258, 10.83, 20.86], [6.036, 1.02, 20.853], [4.107, 2.11, 20.852], [2.182, 3.199, 20.858], [0.253, 2.11, 20.852], [6.036, 3.199, 20.858], [4.111, 4.288, 20.868], [2.184, 5.38, 20.854], [0.257, 4.288, 20.868], [6.038, 5.38, 20.854], [4.109, 6.47, 20.85], [2.182, 7.559, 20.859], [0.255, 6.47, 20.85], [6.036, 7.559, 20.859], [4.112, 8.648, 20.862], [0.258, 8.648, 20.862], [2.845, 8.648, 22.644], [6.699, 8.648, 22.644], [4.769, 9.737, 22.642], [2.841, 10.828, 22.636], [0.916, 9.737, 22.642], [6.695, 10.828, 22.636], [4.77, 1.019, 22.634], [2.846, 2.109, 22.642], [0.917, 1.019, 22.634], [6.7, 2.109, 22.642], [4.773, 3.198, 22.649], [2.843, 4.287, 22.644], [0.919, 3.198, 22.649], [6.697, 4.287, 22.644], [4.771, 5.378, 22.63], [2.846, 6.468, 22.642], [0.917, 5.378, 22.63], [6.7, 6.468, 22.642], [4.774, 7.558, 22.648], [0.92, 7.558, 22.648], [2.176, 9.737, 24.42], [6.03, 9.737, 24.42], [4.107, 10.827, 24.405], [2.177, 1.019, 24.416], [0.253, 10.827, 24.405], [6.031, 1.019, 24.416], [4.103, 2.108, 24.434], [2.179, 3.2, 24.441], [0.249, 2.108, 24.434], [6.033, 3.2, 24.441], [4.108, 4.286, 24.422], [2.186, 5.375, 24.411], [0.255, 4.286, 24.422], [6.04, 5.375, 24.411], [4.113, 6.466, 24.421], [2.183, 7.558, 24.441], [0.259, 6.466, 24.421], [6.037, 7.558, 24.441], [4.104, 8.65, 24.436], [0.25, 8.65, 24.436]]}, "structure_relaxed_in_r2scan": {"lattice_angstrom": [[7.707, 0.0, 0.0], [0.0, 10.9, 0.0], [1.173, -4.414, 43.519]], "species": ["Be", "Be", "Be", "Be", "Be", "Be", "Be", "Be", "Be", "Be", "Be", "Be", "Be", "Be", "Be", "Be", "Be", "Be", "Be", "Be", "Be", "Be", "Be", "Be", "Be", "Be", "Be", "Be", "Be", "Be", "Be", "Be", "Be", "Be", "Be", "Be", "Be", "Be", "Be", "Be", "P", "P", "P", "P", "Ga", "Ga", "Ga", "Ga", "Ga", "Ga", "Ga", "Ga", "P", "P", "P", "P", "P", "P", "P", "P", "Ga", "Ga", "Ga", "Ga", "Ga", "Ga", "Ga", "Ga", "P", "P", "P", "P", "Ga", "P", "Ga", "P", "Ga", "P", "Ga", "P", "Ga", "P", "Ga", "P", "Ga", "P", "Ga", "P", "Ga", "P", "Ga", "P", "Ga", "P", "Ga", "P", "Ga", "P", "Ga", "P", "Ga", "P", "Ga", "P", "Ga", "P", "Ga", "P", "Ga", "P", "Ga", "P", "Ga", "P", "Ga", "P", "Ga", "P", "Ga", "P", "Ga", "P", "Ga", "P", "Ga", "P", "Ga", "P", "P", "P", "P", "P", "Ga", "Ga", "Ga", "Ga", "Ga", "Ga", "Ga", "Ga", "P", "P", "P", "P", "P", "P", "P", "P", "Ga", "Ga", "Ga", "Ga", "Ga", "Ga", "Ga", "Ga", "P", "P", "P", "P", "Be", "Be", "Be", "Be", "Be", "Be", "Be", "Be", "Be", "Be", "Be", "Be", "Be", "Be", "Be", "Be", "Be", "Be", "Be", "Be", "Be", "Be", "Be", "Be", "Be", "Be", "Be", "Be", "Be", "Be", "Be", "Be", "Be", "Be", "Be", "Be", "Be", "Be", "Be", "Be", "Be", "Be", "Be", "Be", "Be", "Be", "Be", "Be", "Be", "Be", "Be", "Be", "Be", "Be", "Be", "Be", "Be", "Be", "Be", "Be", "Be", "Be", "Be", "Be", "Be", "Be", "Be", "Be", "Be", "Be", "Be", "Be", "Be", "Be", "Be", "Be", "Be", "Be", "Be", "Be", "Be", "Be", "Be", "Be", "Be", "Be", "Be", "Be", "Be", "Be", "Be", "Be", "Be", "Be", "Be", "Be", "Be", "Be", "Be", "Be", "Be", "Be", "Be", "Be", "Be", "Be", "Be", "Be", "Be", "Be", "Be", "Be", "Be", "Be", "Be", "Be", "Be", "Be", "Be", "Be"], "cartesian_positions_angstrom": [[7.458, 9.794, -17.328], [3.604, 9.794, -17.328], [7.425, 5.431, -17.32], [3.571, 5.431, -17.32], [1.651, 4.35, -17.323], [5.504, 4.35, -17.323], [7.448, 3.276, -17.285], [3.594, 3.276, -17.285], [1.664, 10.887, -17.3], [5.518, 10.887, -17.3], [5.504, 6.529, -17.269], [1.675, 2.182, -17.253], [5.529, 2.182, -17.253], [1.65, 6.529, -17.269], [3.594, 1.092, -17.275], [7.447, 1.092, -17.275], [1.682, 8.711, -17.267], [5.535, 8.711, -17.267], [3.583, 7.62, -17.251], [7.437, 7.62, -17.251], [6.785, 10.863, -15.576], [2.931, 10.863, -15.576], [0.984, 5.406, -15.569], [4.838, 5.406, -15.569], [0.984, 9.806, -15.517], [4.838, 9.806, -15.517], [2.929, 4.33, -15.509], [6.782, 4.33, -15.509], [1.01, 1.08, -15.468], [4.864, 1.08, -15.468], [2.916, 6.55, -15.47], [6.77, 6.55, -15.47], [2.942, 8.755, -15.461], [6.796, 8.755, -15.461], [0.99, 3.28, -15.452], [4.843, 3.28, -15.452], [6.774, 2.174, -15.397], [2.92, 2.174, -15.397], [1.022, 7.648, -15.381], [4.876, 7.648, -15.381], [5.687, 6.782, -13.454], [1.833, 6.782, -13.454], [2.027, 1.34, -13.436], [5.881, 1.34, -13.436], [0.087, 10.822, -13.446], [3.94, 10.822, -13.446], [7.634, 5.358, -13.451], [3.78, 5.358, -13.452], [1.973, 8.183, -11.558], [5.827, 8.183, -11.558], [5.74, 2.742, -11.552], [1.886, 2.742, -11.552], [0.055, 9.508, -11.523], [3.909, 9.507, -11.523], [3.806, 4.066, -11.517], [7.66, 4.066, -11.517], [5.778, 1.359, -9.637], [1.924, 1.359, -9.637], [1.936, 6.81, -9.635], [5.79, 6.81, -9.635], [7.71, 10.905, -9.628], [3.856, 10.905, -9.629], [3.858, 5.46, -9.623], [0.005, 5.46, -9.623], [1.933, 2.723, -7.712], [5.787, 2.723, -7.712], [1.929, 8.176, -7.711], [5.782, 8.176, -7.711], [3.861, 4.084, -7.704], [7.708, 9.536, -7.704], [0.007, 4.085, -7.705], [3.854, 9.536, -7.705], [0.003, -0.0, -5.782], [5.783, 6.812, -5.781], [0.002, 5.449, -5.782], [5.784, 1.362, -5.78], [3.856, -0.0, -5.782], [1.929, 6.812, -5.781], [3.856, 5.45, -5.782], [1.93, 1.362, -5.78], [1.927, 2.725, -3.854], [0.0, 9.538, -3.854], [1.927, 8.175, -3.854], [0.0, 4.088, -3.854], [5.781, 2.725, -3.854], [3.854, 9.538, -3.854], [5.781, 8.175, -3.854], [3.854, 4.088, -3.854], [3.854, 5.45, -1.927], [1.927, 1.362, -1.927], [3.854, 0.0, -1.927], [1.927, 6.812, -1.927], [0.0, 5.45, -1.927], [5.781, 1.362, -1.927], [0.0, 0.0, -1.927], [5.781, 6.812, -1.927], [5.781, 8.175, 0.0], [3.854, 4.088, 0.0], [5.781, 2.725, 0.0], [3.854, 9.538, 0.0], [1.927, 8.175, 0.0], [0.0, 4.088, 0.0], [1.927, 2.725, 0.0], [0.0, 9.538, 0.0], [0.0, 0.0, 1.927], [5.781, 6.812, 1.927], [0.0, 5.45, 1.927], [5.781, 1.362, 1.927], [3.854, 0.0, 1.927], [1.927, 6.812, 1.927], [3.854, 5.45, 1.927], [1.927, 1.362, 1.927], [1.927, 2.725, 3.854], [0.0, 9.538, 3.854], [1.927, 8.175, 3.854], [0.0, 4.088, 3.854], [5.781, 2.725, 3.854], [3.854, 9.538, 3.854], [5.781, 8.175, 3.854], [3.854, 4.088, 3.854], [3.851, 5.444, 5.783], [1.925, 1.355, 5.778], [3.851, -0.006, 5.784], [1.924, 6.804, 5.777], [-0.002, 5.444, 5.782], [5.779, 1.355, 5.778], [-0.002, -0.007, 5.784], [5.778, 6.804, 5.777], [3.846, 9.518, 7.701], [7.7, 9.518, 7.701], [3.853, 4.072, 7.701], [-0.0, 4.072, 7.701], [5.779, 2.712, 7.711], [1.926, 2.712, 7.711], [5.774, 8.158, 7.711], [1.92, 8.158, 7.711], [3.849, 10.885, 9.622], [7.702, 10.885, 9.622], [-0.005, 5.435, 9.626], [3.848, 5.435, 9.626], [5.77, 1.335, 9.629], [1.916, 1.335, 9.629], [5.781, 6.788, 9.635], [1.927, 6.788, 9.635], [0.051, 9.487, 11.515], [3.904, 9.487, 11.515], [3.798, 4.024, 11.512], [7.651, 4.024, 11.512], [1.97, 8.163, 11.556], [5.824, 8.163, 11.556], [1.879, 2.701, 11.553], [5.733, 2.701, 11.553], [7.62, 5.33, 13.437], [3.766, 5.33, 13.437], [0.071, 10.778, 13.446], [3.925, 10.778, 13.446], [1.822, 6.746, 13.432], [5.675, 6.746, 13.432], [2.01, 1.3, 13.452], [5.864, 1.3, 13.452], [2.827, 2.15, 15.38], [6.68, 2.15, 15.38], [0.925, 7.571, 15.388], [4.779, 7.571, 15.388], [6.71, 8.678, 15.455], [2.856, 8.678, 15.455], [0.903, 3.252, 15.45], [4.757, 3.252, 15.45], [0.928, 1.048, 15.474], [4.782, 1.048, 15.474], [6.689, 6.484, 15.462], [2.836, 6.484, 15.462], [0.916, 9.732, 15.504], [4.77, 9.732, 15.504], [6.718, 4.301, 15.509], [2.864, 4.301, 15.509], [2.861, 10.804, 15.561], [6.715, 10.804, 15.561], [4.766, 5.363, 15.567], [0.912, 5.363, 15.567], [4.115, 2.116, 17.251], [0.261, 2.116, 17.251], [6.022, 3.208, 17.262], [2.168, 3.208, 17.262], [0.255, 6.489, 17.268], [4.109, 6.489, 17.268], [6.027, 7.581, 17.249], [2.193, 1.029, 17.265], [2.173, 7.581, 17.249], [6.046, 1.029, 17.265], [6.034, 5.385, 17.283], [2.18, 5.385, 17.283], [0.248, 8.675, 17.281], [4.102, 8.675, 17.281], [6.05, 9.748, 17.318], [2.196, 9.748, 17.318], [4.131, 10.832, 17.315], [0.278, 10.832, 17.315], [4.095, 4.292, 17.319], [0.241, 4.292, 17.319], [2.846, 8.66, 19.08], [6.7, 8.66, 19.08], [4.77, 9.747, 19.092], [2.846, 10.831, 19.076], [0.916, 9.747, 19.092], [6.7, 10.831, 19.076], [4.773, 1.031, 19.062], [2.846, 2.123, 19.05], [0.919, 1.031, 19.062], [6.7, 2.123, 19.05], [4.768, 3.209, 19.072], [2.838, 4.299, 19.088], [0.915, 3.209, 19.072], [6.692, 4.299, 19.088], [4.764, 5.387, 19.074], [2.838, 6.476, 19.054], [0.91, 5.387, 19.074], [6.692, 6.476, 19.054], [4.767, 7.567, 19.052], [0.914, 7.567, 19.052], [2.185, 9.748, 20.873], [6.038, 9.748, 20.873], [4.113, 10.835, 20.861], [2.181, 1.027, 20.85], [0.259, 10.835, 20.861], [6.035, 1.027, 20.85], [4.108, 2.118, 20.859], [2.181, 3.208, 20.865], [0.254, 2.118, 20.859], [6.035, 3.208, 20.865], [4.108, 4.299, 20.869], [2.181, 5.387, 20.854], [0.255, 4.299, 20.869], [6.035, 5.387, 20.854], [4.108, 6.475, 20.854], [2.181, 7.565, 20.855], [0.254, 6.475, 20.854], [6.035, 7.565, 20.855], [4.107, 8.659, 20.866], [0.253, 8.659, 20.866], [2.841, 8.656, 22.663], [6.695, 8.656, 22.663], [4.764, 9.748, 22.656], [2.837, 10.836, 22.64], [0.91, 9.748, 22.656], [6.69, 10.836, 22.64], [4.764, 1.024, 22.643], [2.837, 2.118, 22.654], [0.91, 1.024, 22.643], [6.691, 2.118, 22.654], [4.765, 3.208, 22.658], [2.842, 4.297, 22.658], [0.911, 3.208, 22.658], [6.696, 4.297, 22.658], [4.764, 5.386, 22.639], [2.838, 6.474, 22.64], [0.911, 5.386, 22.639], [6.692, 6.474, 22.64], [4.767, 7.565, 22.65], [0.914, 7.565, 22.65], [2.176, 9.751, 24.442], [6.03, 9.751, 24.442], [4.103, 10.835, 24.422], [2.172, 1.021, 24.429], [0.25, 10.835, 24.422], [6.025, 1.021, 24.429], [4.1, 2.121, 24.454], [2.174, 3.211, 24.466], [0.246, 2.121, 24.454], [6.028, 3.211, 24.466], [4.106, 4.298, 24.44], [2.183, 5.388, 24.422], [0.252, 4.298, 24.44], [6.037, 5.388, 24.422], [4.109, 6.474, 24.43], [2.18, 7.564, 24.451], [0.255, 6.474, 24.43], [6.034, 7.564, 24.451], [4.106, 8.657, 24.459], [0.252, 8.657, 24.459]]}}], "run_times": ["structure search with the learned potential PET-MAD, 8 runs (128 to 364 atoms): 881 to 2,674 s each on 16 vCPUs (AMD EPYC).", "r²SCAN relaxation in our DFT code (364 atoms): 476 s on 60 vCPUs (AMD EPYC).", "r²SCAN single point in our DFT code (364 atoms): 907 s on 60 vCPUs (Intel Xeon).", "r²SCAN relaxation in our DFT code, 2 runs (243 to 280 atoms): 252 to 302 s each on 16 vCPUs (AMD EPYC).", "r²SCAN single point in our DFT code (243 atoms): 364 s on 16 vCPUs (AMD EPYC).", "r²SCAN single point in our DFT code (280 atoms): 294 s on 60 vCPUs (AMD EPYC)."]}